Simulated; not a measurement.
{"series": "Exchange of hydroxide, oxide or water for C₂H₄O₂, to give M(III) with 1 × acetate, at a net charge of 0", "what_changes": "the element M", "about": "These values are gathered from the members' own records, and the series may have further members that aren't given here. A pair of members is compared in the methods that have both. The methods disagree on it if two put it in opposite orders, each by more than any stated margin, and it's otherwise too close to tell if one is within that margin. Signs are counted likewise. A percentage is null where the mean size is within the margin. Agreement between methods doesn't show that they're right.", "quantities": [{"quantity": "log₁₀ K of exchange, with 12 outer waters", "methods_and_checks": ["Single points in def2-TZVPD and SMD water, with any CCSD(T) in a local approximation (DLPNO) and near its basis limit, on B3LYP-D4's structures and vibrations of the lowest forms that a learned potential proposed, at 25 °C. Any CCSD(T) has ωB97M-V's outer waters. All methods share their arrangements, which scatter by about 6 kJ/mol a solute, so small differences between members may be chance. We found too few measured constants of this sort to check it. As a rough guide, this is the check of our binding constants. Against 553 binding constants that were measured, or follow from measured constants, ωB97M-V's values with 12 outer waters were 2.5 powers of ten off on average (50% of their mean size), with a mean error of +1.8."], "members": [{"member": "B", "note": "[B(OH)₃] + C₂H₄O₂ ⇌ [B(C₂H₃O₂)(OH)₂] + H₂O.", "ωB97M-V": -4.9, "PBE0-D3(BJ)": -6.7, "r²SCAN-D4": -6.2, "CCSD(T)": -4.6}, {"member": "As", "note": "[As(OH)₃] + C₂H₄O₂ ⇌ [As(C₂H₃O₂)(OH)₂] + H₂O. Its record lists a doubt.", "ωB97M-V": -0.6, "PBE0-D3(BJ)": -1.4, "r²SCAN-D4": -1.3, "CCSD(T)": -0.5}, {"member": "Sb", "note": "[Sb(OH)₃] + C₂H₄O₂ ⇌ [Sb(C₂H₃O₂)(OH)₂(H₂O)].", "ωB97M-V": 1.2, "PBE0-D3(BJ)": -0.6, "r²SCAN-D4": -0.2}], "agreement": {"margin": 0.5, "all methods": {"on_each_member's_sign": {"agree": 1, "disagree": 1, "too_close_to_tell": 1}, "on_each_pair's_order": {"agree": 3, "disagree": 0}}, "PBE0-D3(BJ) against ωB97M-V": {"on_each_member's_sign": {"agree": 2, "disagree": 1}, "on_each_pair's_order": {"agree": 3, "disagree": 0}, "mean_difference": -1.47, "mean_absolute_difference_as_percent_of_the_mean_size": 65.7, "mean_absolute_difference_in_changes_between_members_as_percent_of_their_mean_size": 16.4}, "r²SCAN-D4 against ωB97M-V": {"on_each_member's_sign": {"agree": 2, "disagree": 0, "too_close_to_tell": 1}, "on_each_pair's_order": {"agree": 3, "disagree": 0}, "mean_difference": -1.13, "mean_absolute_difference_as_percent_of_the_mean_size": 50.7, "mean_absolute_difference_in_changes_between_members_as_percent_of_their_mean_size": 11.5}, "CCSD(T) against ωB97M-V": {"on_each_member's_sign": {"agree": 1, "disagree": 0, "too_close_to_tell": 1}, "on_each_pair's_order": {"agree": 1, "disagree": 0}, "mean_difference": 0.2, "mean_absolute_difference_as_percent_of_the_mean_size": 7.3, "mean_absolute_difference_in_changes_between_members_as_percent_of_their_mean_size": 4.7}}}, {"quantity": "log₁₀ K of exchange, with no outer waters", "methods_and_checks": ["Single points in def2-TZVPD and SMD water, with any CCSD(T) in a local approximation (DLPNO) and near its basis limit, on B3LYP-D4's structures and vibrations of the lowest forms that a learned potential proposed, at 25 °C. Each species' form was chosen by ωB97M-V, allowing for outer waters, and so needn't be its lowest without them, or in another method. We found too few measured constants of this sort to check it. As a rough guide, this is the check of our binding constants. Against 553 binding constants that were measured, or follow from measured constants, ωB97M-V's values with no outer waters were 9.3 powers of ten off on average (185% of their mean size), with a mean error of +9.3."], "members": [{"member": "B", "note": "[B(OH)₃] + C₂H₄O₂ ⇌ [B(C₂H₃O₂)(OH)₂] + H₂O.", "ωB97M-V": -5.2, "PBE0-D3(BJ)": -5.3, "r²SCAN-D4": -5.2, "LC-ωPBE-D3(BJ)": -5.5, "CCSD(T)": -4.9}, {"member": "As", "note": "[As(OH)₃] + C₂H₄O₂ ⇌ [As(C₂H₃O₂)(OH)₂] + H₂O. Its record lists a doubt.", "ωB97M-V": -2.8, "PBE0-D3(BJ)": -3.1, "r²SCAN-D4": -3.1, "LC-ωPBE-D3(BJ)": -3.0, "CCSD(T)": -2.8}, {"member": "Sb", "note": "[Sb(OH)₃] + C₂H₄O₂ ⇌ [Sb(C₂H₃O₂)(OH)₂(H₂O)].", "ωB97M-V": -1.7, "PBE0-D3(BJ)": -1.8, "r²SCAN-D4": -1.4, "LC-ωPBE-D3(BJ)": -2.1, "CCSD(T)": -2.7}], "agreement": {"margin": 0.5, "all methods": {"on_each_member's_sign": {"agree": 3, "disagree": 0}, "on_each_pair's_order": {"agree": 2, "disagree": 0, "too_close_to_tell": 1}}, "PBE0-D3(BJ) against ωB97M-V": {"on_each_member's_sign": {"agree": 3, "disagree": 0}, "on_each_pair's_order": {"agree": 3, "disagree": 0}, "mean_difference": -0.167, "mean_absolute_difference_as_percent_of_the_mean_size": 5.2, "mean_absolute_difference_in_changes_between_members_as_percent_of_their_mean_size": 5.7}, "r²SCAN-D4 against ωB97M-V": {"on_each_member's_sign": {"agree": 3, "disagree": 0}, "on_each_pair's_order": {"agree": 3, "disagree": 0}, "mean_difference": 0.0, "mean_absolute_difference_as_percent_of_the_mean_size": 6.2, "mean_absolute_difference_in_changes_between_members_as_percent_of_their_mean_size": 17.1}, "LC-ωPBE-D3(BJ) against ωB97M-V": {"on_each_member's_sign": {"agree": 3, "disagree": 0}, "on_each_pair's_order": {"agree": 3, "disagree": 0}, "mean_difference": -0.3, "mean_absolute_difference_as_percent_of_the_mean_size": 9.3, "mean_absolute_difference_in_changes_between_members_as_percent_of_their_mean_size": 5.7}, "CCSD(T) against ωB97M-V": {"on_each_member's_sign": {"agree": 3, "disagree": 0}, "on_each_pair's_order": {"agree": 2, "disagree": 0, "too_close_to_tell": 1}, "mean_difference": -0.233, "mean_absolute_difference_as_percent_of_the_mean_size": 13.4, "mean_absolute_difference_in_changes_between_members_as_percent_of_their_mean_size": 37.1}}}, {"quantity": "the product's shortest bond from the centre to that ligand, in Å", "methods_and_checks": ["B3LYP-D4 in C-PCM water, with no outer waters. Each species' form was chosen by ωB97M-V, allowing for outer waters, and so needn't be its lowest without them, or in another method."], "members": [{"member": "B", "note": "In [B(C₂H₃O₂)(OH)₂].", "B3LYP-D4": 1.412}, {"member": "As", "note": "In [As(C₂H₃O₂)(OH)₂].", "B3LYP-D4": 1.919}, {"member": "Sb", "note": "In [Sb(C₂H₃O₂)(OH)₂(H₂O)].", "B3LYP-D4": 2.149}]}]}